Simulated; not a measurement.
{"formula": "GeO", "space_group": "Pmn2_1", "property": "Seebeck coefficient against doping and temperature", "of": {"carriers": "electrons"}, "method": {"name": "Boltzmann equation at a constant relaxation time, on HSE06's bands with spin–orbit coupling, as our own script fitted them to its levels and r²SCAN's", "program": "The DFT code and BoltzTraP2 26.3.1", "known_error": "In our only tests with gaps over 1 eV in r²SCAN, on three oxides and TiCoSb, whose gaps reach 2.2 eV, it fell short of all 14 measured coefficients, typically by a third."}, "notes": ["BoltzTraP2 interpolated the bands from 520 k-points that symmetry leaves distinct, and misses further points near the edges by about 1 meV.", "Each mass is that of one parabolic band with as many electrons and the same conductivity or Seebeck coefficient.", "The values without an axis are for grains of all orientations side by side.", "While one sign of carrier conducts, the coefficient depends on how the relaxation time changes with energy, and not on its length. The second set of values has scattering in proportion to the density of states, which in doped crystals missed measurements by more, nearly always falling short, and sometimes had the wrong sign.", "The highest power factor is sought among the dopings of 10¹⁷ to 10²¹ per cm³ that give the coefficient the carriers' own sign, and leave the Fermi level within 0.5 eV of the gap.", "Doping only moves the Fermi level in the static crystal's bands, which is crude at 10²¹ per cm³. Phonon drag and polarons are left out, and whether the crystal can be so doped or so heated isn't calculated.", "The remaining notes are on the crystal's structure and ground state.", "The gap in r²SCAN+rVV10 is typically 20 to 30% too narrow, by our tests."], "caution": "Some of these results are doubtful; see the notes after them.", "structure": {"cell": {"a": 2.962, "b": 4.49, "c": 4.608}, "sites": [["Ge", "2a", 0, 0.2353, 0], ["O", "2a", 0, 0.988, 0.3402]], "relaxed_in": "r²SCAN+rVV10", "starting_structure": "a calculated one from the Alexandria database"}, "values": {"net_doping_per_cm3": [1e+18, 1e+19, 1e+20, 1e+21], "seebeck_coefficient_microvolt_per_K": {"300 K": [-508, -314, -141, -34], "600 K": [-602, -405, -214, -68], "900 K": [-654, -456, -262, -99]}, "seebeck_coefficient_with_scattering_by_density_of_states_microvolt_per_K": {"300 K": [-427, -238, -99, -19], "600 K": [-545, -350, -171, -40], "900 K": [-604, -407, -218, -60]}, "seebeck_coefficient_by_axis_microvolt_per_K": {"a": {"300 K": [-513, -319, -146, -34], "600 K": [-607, -410, -218, -68], "900 K": [-658, -460, -265, -100]}, "b": {"300 K": [-503, -309, -136, -33], "600 K": [-597, -400, -210, -65], "900 K": [-649, -452, -258, -96]}, "c": {"300 K": [-506, -311, -138, -35], "600 K": [-600, -403, -212, -70], "900 K": [-654, -456, -262, -102]}}, "conductivity_over_relaxation_time_1e18_per_ohm_m_s": {"300 K": [0.07, 0.69, 6.7, 59], "600 K": [0.065, 0.65, 6.4, 58], "900 K": [0.063, 0.63, 6.2, 58]}, "conductivity_over_relaxation_time_by_axis_1e18_per_ohm_m_s": {"a": {"300 K": [0.082, 0.82, 8.2, 76], "600 K": [0.081, 0.81, 8.0, 76], "900 K": [0.079, 0.79, 7.9, 75]}, "b": {"300 K": [0.063, 0.63, 5.9, 48], "600 K": [0.057, 0.57, 5.5, 48], "900 K": [0.054, 0.54, 5.3, 47]}, "c": {"300 K": [0.063, 0.63, 6.0, 51], "600 K": [0.058, 0.58, 5.7, 51], "900 K": [0.055, 0.55, 5.5, 51]}}, "undoped_seebeck_coefficient_microvolt_per_K": {"900 K": -54}, "undoped_seebeck_coefficient_with_scattering_by_density_of_states_microvolt_per_K": {"900 K": 202}, "undoped_seebeck_coefficient_by_axis_microvolt_per_K": {"a": {"900 K": -506}, "b": {"900 K": -73}, "c": {"900 K": 285}}, "undoped_conductivity_over_relaxation_time_1e18_per_ohm_m_s": {"900 K": 0.00049}, "undoped_conductivity_over_relaxation_time_by_axis_1e18_per_ohm_m_s": {"a": {"900 K": 0.00044}, "b": {"900 K": 0.00041}, "c": {"900 K": 0.00061}}, "undoped_carriers_of_each_sign_per_cm3": {"900 K": 4000000000000000.0}, "fermi_level_above_the_conduction_band_bottom_eV": {"300 K": [-0.08, -0.02, 0.06, 0.31], "600 K": [-0.23, -0.1, 0.03, 0.3], "900 K": [-0.39, -0.21, -0.02, 0.29]}, "conductivity_mass_in_electron_masses": {"300 K": [0.4, 0.41, 0.42, 0.48], "600 K": [0.43, 0.43, 0.44, 0.48], "900 K": [0.45, 0.45, 0.45, 0.49]}, "seebeck_mass_in_electron_masses": {"300 K": [1.1, 1.1, 1.2, 1.1], "600 K": [1.2, 1.2, 1.2, 1.2], "900 K": [1.2, 1.2, 1.2, 1.2]}, "highest_power_factor_over_relaxation_time_1e10_W_per_m_K2_s": {"300 K": 13, "600 K": 33, "900 K": 58}, "doping_at_that_power_factor_per_cm3": {"300 K": 1e+20, "600 K": 3e+20, "900 K": 5e+20}, "seebeck_coefficient_at_that_power_factor_microvolt_per_K": {"300 K": -138, "600 K": -145, "900 K": -135}, "gap_of_these_bands_eV": 1.6}, "ground_state": {"method": "r²SCAN+rVV10", "program": "dft", "energy_above_hull_meV_per_atom": 212, "magnetic_order": "none"}, "notes_on_the_results": {"notes": ["The bands are r²SCAN's, corrected by a fit to HSE06's own levels at 79 k-points. Near the edges the fit misses a point that is left out of it by about 1 meV, on average.", "The bands have a gap of 1.60 eV, against a gap of 1.25 eV in r²SCAN with spin–orbit coupling.", "Within 0.3 eV of their bottom, the conduction bands have minima at a point near k = (0.5, 0.14, 0.37) (4 valleys, in one spin–orbit branch), at a point near k = (0.5, 0.14, 0.37) (4 valleys, in one spin–orbit branch, 0.03 eV higher) and at the zone-boundary point k = (0.5, 0, 0.5) (one valley, 0.15 eV higher). Here k is in the reciprocal axes of the conventional cell. Valleys with a barrier of under 15 meV between them count as one. Where the coupling parts the spins, a valley that is named for a point may lie beside it.", "The undoped values hang on the gap, and the coefficient above all on the assumption that electrons and holes have the same relaxation time. At 900 K the two sets disagree even in its sign, so the bands alone don't settle it. At 900 K they hold only for a perfect crystal, since a real one's defects can outnumber so few carriers. At 900 K the coefficient can be tens of μV/K off, since the sums count no state over 18 kT from the Fermi level. At 300 and 600 K the gap is too wide for the sums to give them.", "The remaining notes are on the crystal's structure and ground state.", "Another structure of this formula, one built by analogy with a form of PbO, in space group Pca2_1, lies 42 meV per atom below the crystal."]}, "run_times": {"this_property": ["r²SCAN single point, 2 runs (4 atoms): 5 s (144 k-points) and 8 s (616 k-points) on 4 vCPUs (AMD EPYC).", "r²SCAN single point with band energies, 3 runs (4 atoms, 144 k-points): from 5 s (bands at 31 k-points) to 12 s (bands at 178 k-points) on 4 vCPUs (AMD EPYC), summing to 22 s.", "r²SCAN+SOC single point with band energies, 4 runs (4 atoms, 144 k-points): from 14 s (bands at 21 k-points) to 31 s (bands at 120 k-points) on 4 vCPUs (Intel Xeon), summing to 81 s.", "r²SCAN+SOC single point with band energies, 2 runs (4 atoms, 144 k-points): 5 s (bands at 221 k-points) and 18 s (bands at 216 k-points) on 16 vCPUs.", "Gaussian-process model of a hybrid's correction to the bands, 3 runs: 1 to 2 s each on 4 vCPUs (AMD EPYC), summing to 5 s.", "HSE06+SOC single point with band energies, 2 runs (4 atoms, 175 k-points, light settings): 20 s (bands at 24 k-points) and 52 s (bands at 19 k-points) on 16 vCPUs.", "BoltzTraP2, band interpolation and Boltzmann transport (4 atoms, 6 bands, 520 irreducible k-points): 10 s on 4 vCPUs (AMD EPYC).", "BoltzTraP2, band interpolation and search for valleys (4 atoms, 6 bands, 520 irreducible k-points): 8 s on 4 vCPUs (AMD EPYC).", "Together these used 35 vCPU-minutes."]}}